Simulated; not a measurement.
{"formula": "CdCr2O4", "space_group": "Fd-3m", "property": "electronic permittivity and Born charges", "method": {"name": "HSE06 perturbation theory, with the ions held, on the structure from r²SCAN+U (U = 1 eV on Cr), in its magnetic order", "program": "dft", "known_error": "In our tests of HSE06 on 15 magnetic insulators, beside four in which it gave no value or didn't finish, the electronic permittivity was typically 6% from the measured one, and no crystal's mean error was much over 10%, except in two compounds of Eu, whose values were 20 and 51% too high."}, "notes": ["The indices and the reflectance, at normal incidence, hold well below the gap and above the vibrations, and the polarisability is by Clausius and Mossotti's relation.", "Tensors have x along a and y in the plane of a and b, and a Born tensor is that of the atom at its site's listed position, with a row for each direction of the field.", "The structure's stability wasn't tested in HSE06.", "The remaining notes are on the crystal's structure and ground state.", "In our tests on oxides, the gap in r²SCAN with a U missed measured ones by 0.5 eV on average, and was about as often too wide as too narrow.", "r²SCAN+U can choose the wrong magnetic order, or give one to a crystal that really has none."], "structure": {"origin_choice": 2, "cell": {"a": 8.625}, "sites": [["Cd", "8a", 0.125, 0.125, 0.125], ["Cr", "16d", 0.5, 0.5, 0.5], ["O", "32e", 0.2685, 0.2685, 0.2685]], "relaxed_in": "r²SCAN+U (U = 1 eV on Cr)", "starting_structure": "a measured one from the Crystallography Open Database"}, "values": {"electronic_permittivity": 4.48, "refractive_index": 2.12, "principal_refractive_indices": [2.116, 2.116, 2.116], "birefringence": 0.0, "reflectance_below_the_gap": 0.128, "electronic_polarisability_Å3_per_formula_unit": 10.3, "electronic_permittivity_tensor": [[4.48, 0, 0], [0, 4.48, 0], [0, 0, 4.48]], "born_charges_e": [{"site": "Cd", "mean": 2.39}, {"site": "Cr", "mean": 3.12, "tensor": [[3.12, 0.7, 0.7], [0.7, 3.12, 0.7], [0.7, 0.7, 3.12]]}, {"site": "O", "mean": -2.16, "tensor": [[-2.16, 0.04, 0.04], [0.04, -2.16, 0.04], [0.04, 0.04, -2.16]]}]}, "measured": ["The measured electronic permittivity is 4.6, by infrared reflectivity, on a single crystal (Kant et al., arXiv:0906.3639, 2009).", "Measured: electronic permittivity 4.6 (cubic spinel, single crystal, infrared reflectivity fit)."], "ground_state": {"method": "r²SCAN+U", "program": "dft", "energy_above_hull_meV_per_atom": 0, "magnetic_order": "ferromagnetic"}, "run_times": {"this_property": ["HSE06 single point (14 atoms, 3×3×3 k-mesh, spin-polarised): 23 s on 16 vCPUs (Intel Xeon).", "HSE06 DFPT permittivity and Born charges with their ground state (14 atoms, 3×3×3 k-mesh, further k-points of its own for the field's response, spin-polarised): 3.1 min on 16 vCPUs (Intel Xeon).", "Together these used 55 vCPU-minutes."]}}